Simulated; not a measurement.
{"formula": "ErPt2", "space_group": "Fd-3m", "property": "relaxed structure and ground state", "method": {"name": "SCAN", "program": "VASP 6.6.1", "in_general": "The crystal is relaxed with density functional theory in VASP, a plane-wave PAW code, using SCAN, a meta-GGA functional, with spin. DFT starts from a learned potential's guess (PET-MAD or PET-OMat) where that lies near the starting structure, and from the starting structure too where the guess goes far. A few collinear magnetic orders are tried wherever a moment survives, and the relaxation keeps the starting symmetry unless such an order lowers it. All this is at 0 K, for perfectly ordered crystals, without zero-point energy, spin–orbit coupling, a Hubbard U or long-range dispersion forces. VASP gives the energies, forces and stresses, and our own optimiser moves the atoms and the cell, with the stress corrected for the finite cutoff.", "caveats": ["Holding 4f in the core can leave false steps in formation energy against La and Lu, which keep it in the valence. We haven't measured them in SCAN. A frozen 4f shell overstates the lanthanides' contraction. In our r²SCAN tests against measured cells, insulators' volumes were typically 2% too large with Pr or Nd and 1 to 2% too small with Dy to Tm, against 0.5% too large with Y, La or Lu.", "Our PAW files hold the 4f electrons of Er in the core, as those of a trivalent ion, so its 4f moments and levels are left out unless a method treats that shell by name."]}, "notes": ["Er is calculated as trivalent, with its 4f electrons held in the core, so their moment and levels are left out.", "Holding 4f in the core can leave false steps in formation energy against La and Lu, which keep it in the valence. We haven't measured them in SCAN. A frozen 4f shell overstates the lanthanides' contraction. In our r²SCAN tests against measured cells, insulators' volumes were typically 2% too large with Pr or Nd and 1 to 2% too small with Dy to Tm, against 0.5% too large with Y, La or Lu."], "structure": {"origin_choice": 2, "cell": {"a": 7.526}, "sites": [["Er", "8a", 0.125, 0.125, 0.125], ["Pt", "16d", 0.5, 0.5, 0.5]], "relaxed_in": "SCAN", "starting_structure": "a measured one from the Crystallography Open Database", "before_relaxation": {"space_group": "Fd-3m", "origin_choice": 2, "cell": {"a": 7.575}, "sites": [["Er", "8a", 0.125, 0.125, 0.125], ["Pt", "16d", 0.5, 0.5, 0.5]]}}, "values": {"volume_Å3_per_atom": 17.76, "density_g_per_cm3": 17.37, "formation_energy_eV_per_atom": -1.33, "band_gap_eV": 0.0, "magnetic_order_without_4f_moments": "none"}, "measured": ["Measured at an unlisted temperature: a = 7.575 Å (Transactions of the Metallurgical Society of AIME 236, 1509, 1966; COD 1524291). The relaxed volume is 1.9% smaller."], "notes_on_the_results": {"notes": ["Relaxed ErPt₂: space group Fd-3m, 6 atoms in the primitive cell, 17.76 Å³ per atom, 17.37 g/cm³", "Neighbours: Er has 12 Pt at 3.12 Å and 4 Er at 3.26 Å. Pt has 6 Pt at 2.66 Å and 6 Er at 3.12 Å [icosahedron].", "Formation energy: −1.330 eV per atom, from hcp Er (space group P6_3/mmc, with weak ferromagnetic 5d moments in SCAN) and fcc Pt (space group Fm-3m, ferromagnetic in SCAN, unlike the real metal).", "Magnetism: no moments. No lower state came from starting with parallel spins. Er's 4f moment is left out, since its 4f electrons are held in the core.", "Band gap (SCAN): none, so it is a metal. The density of states at the Fermi level, averaged over about 0.1 eV, is 0.50 per eV per atom."]}, "run_times": {"this_calculation": ["VASP, SCAN single point, 4 runs (6 atoms): from 69 s (6×6×6 k-mesh, light settings) to 2.5 min (6×6×6 k-mesh, spin-polarised, light settings) on 4 vCPUs, summing to 6.8 min.", "The learned potential PET-OMat, finite-difference Hessian to precondition DFT's relaxation (6 atoms): 7 s on 4 vCPUs (AMD EPYC).", "VASP, SCAN relaxation (6 atoms, 6×6×6 k-mesh, 4 steps): 5.1 min on 4 vCPUs (AMD EPYC).", "VASP, SCAN single point with band energies (6 atoms, 432 k-points, bands at 45 k-points): 3.8 min on 4 vCPUs (AMD EPYC).", "Together these used 63 vCPU-minutes."]}}